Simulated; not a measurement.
{"reaction": "In(OiPr)3 → In(OH)(OiPr)2 + propene", "what": "Loss of an alkene from OiPr in triisopropoxoindium, in the gas", "ligands": {"OiPr": "isopropoxo", "OH": "hydroxo"}, "about": "Each species is calculated as one uncharged molecule in vacuum, in its lowest form found, whatever its form in a real solid, liquid or vapour. Molecules are chosen to fill series, and some have never been made.", "series": ["Loss of an alkene from OiPr in M(OiPr)3, in the gas", "Loss of an alkene from X in InX3, in the gas", "Loss of an alkene from OiPr in In(OiPr)Z2, in the gas"], "method": {"program": "The DFT code, in Gaussian basis sets, with all electrons and scalar relativity (X2C).", "structures": "Shapes, conformers and spins were searched with the learned potential OrbMol-v2. The lowest few of each spin were then relaxed in PBE0-D3(BJ), which also gave the harmonic vibrations. That used x2c-TZVPPall on C and H, and the energies' basis on other atoms.", "energies": "Single points on those structures, each with a search for lower electronic states, in x2c-TZVPPall (quadruple zeta from K on) with added diffuse functions, and with no counterpoise correction. Open shells are unrestricted, and so is a singlet where that lowers it. Each species has the spin that is lowest in ωB97M-V, which is the main method. ωB97M(2) is a double hybrid.", "CCSD(T)": "On restricted Hartree–Fock orbitals, in x2c-TZVPPall, plus MP2's change on going to x2c-QZVPPall with added diffuse functions. Hf to Hg instead have cc-pwCVTZ-PP and cc-pwCVQZ-PP, with core potentials. The valence is correlated, with any shells just under it, and the rest is frozen. It isn't extrapolated to a complete basis.", "thermal_terms": "An ideal gas at 1 bar, of rigid rotors with PBE0-D3(BJ)'s unscaled harmonic vibrations. The entropy of modes under about 100 cm⁻¹ is damped by Grimme's formula. Only one conformer counts, so entropies and free energies of floppy molecules are rough. All the methods share these terms, and the spin–orbit shift.", "charges_and_bond_orders": "Intrinsic charges and spin populations come from the DFT code's own form of intrinsic atomic orbitals, and bond orders are Wiberg–Mayer indices in similar orbitals.", "spin_orbit_coupling": "Its shift is that of self-consistent two-component PBE0, in a triple-zeta basis with spin–orbit core potentials on heavy atoms. A light degenerate radical has its first-order lowering instead, and a free F, Cl or Br atom has its hydride's shift plus that lowering (an atom's from the DFT code's built-in PBE atom)."}, "check_against_measurements": "This kind of step is unchecked, as the check had no such case. On 16 measured enthalpies of reductive elimination (of H2, CH4, SiH4 or a halogen, mostly from groups 13 and 14), ωB97M-V is off by a mean of 11 kJ/mol (3.7%), and passes the marks that were set beforehand.", "check_of_the_search": "Of 139 random reactions that were searched again, with 2.5 times the effort and other random starts, 0 of 263 species and 2 of 32 saddles came out over 4 kJ/mol lower. The largest fall in a barrier was 41 kJ/mol (13%). The reaction enthalpies moved by a mean of 0.1 kJ/mol (0.04%). That leaves out 1 whose repeat hadn't ended.", "products_less_reactants": {"enthalpy_at_298_K_kJ_per_mol": {"ωB97M-V": 63.5, "PBE0-D3(BJ)": 71.5, "r²SCAN-D4": 68.8, "ωB97M(2)": 65.7, "CCSD(T)": 61.5}, "agreement": "The 5 values agree on its sign. They span 10 kJ/mol, or 16% of ωB97M-V's.", "its_parts_kJ_per_mol": {"ωB97M-V electronic energy": 73.8, "spin–orbit shift": 0.0, "PBE0-D3(BJ) zero-point energy": -12.7, "heating to 298 K": 2.5}, "PBE0-D3(BJ)_entropy_at_298_K_J_per_mol_K": 198, "ωB97M-V_Gibbs_energy_at_1_bar_kJ_per_mol": {"298 K": 4, "500 K": -38, "700 K": -81}, "D3(BJ)_dispersion's_part_of_PBE0's_value_kJ_per_mol": 14.1}, "barrier": {"path": "One step, in the reactant's spin, in which a hydrogen moves from the alkyl group's second carbon to the ligand's donor atom, whose bond to that group breaks. No other mechanism was searched, and one may be faster.", "search": "It's the lowest found in 48 tries with the learned potential OrbMol-v2, refined in PBE0-D3(BJ). Only the potential's own saddle, which lies close by, was followed downhill to both sides.", "check_against_measurements": "This kind of step is unchecked, as the check had no such case. A check on 9 measured activation energies (of β-hydride elimination from alkyls of B, Al and Ga, and of the decay of SiH4, Si2H6 and GeH4) missed its marks, as only 5 gave a saddle in PBE0. With ωB97M-V added for such saddles, 9 of the same cases give one, and ωB97M-V is off by a mean of 10 kJ/mol (6.3%), and most on Si2H6, whose saddle lies under its products. Its changes between like molecules are 83% off, and too few are clear for a verdict.", "from_the_separate_reactants_to_the_saddle_without_tunnelling": {"enthalpy_at_298_K_kJ_per_mol": {"ωB97M-V": 253.8, "PBE0-D3(BJ)": 242.9, "r²SCAN-D4": 229.4, "ωB97M(2)": 253.1, "CCSD(T)": 254.2}, "agreement": "The 5 values agree on its sign. They span 25 kJ/mol, or 10% of ωB97M-V's.", "its_parts_kJ_per_mol": {"ωB97M-V electronic energy": 274.6, "spin–orbit shift": 0.0, "PBE0-D3(BJ) zero-point energy": -22.2, "heating to 298 K": 1.3}, "PBE0-D3(BJ)_entropy_at_298_K_J_per_mol_K": 25, "ωB97M-V_Gibbs_energy_at_1_bar_kJ_per_mol": {"298 K": 246, "500 K": 241, "700 K": 235}, "D3(BJ)_dispersion's_part_of_PBE0's_value_kJ_per_mol": 2.6}, "saddle_in_PBE0-D3(BJ)": {"imaginary_wavenumber_cm⁻¹": 1639, "breaking": [{"bond": "C–H", "length_Å": 1.473, "order": 0.36}, {"bond": "O–C", "length_Å": 1.791, "order": 0.52}], "forming": [{"bond": "O–H", "length_Å": 1.175, "order": 0.45}], "moving_hydrogen's_intrinsic_charge_e": 0.33, "centre's_intrinsic_charge_e": 1.24, "atoms_Å": "In 0.000 0.000 0.000; C 1.903 -2.787 -0.436; C 0.685 -2.577 -1.316; C 1.053 -1.914 -2.631; O -0.321 -1.852 -0.640; H 2.641 -3.428 -0.925; H 2.388 -1.827 -0.224; H 1.615 -3.253 0.508; H 0.240 -3.557 -1.533; H 1.527 -0.943 -2.445; H 1.759 -2.523 -3.200; H 0.161 -1.760 -3.241; C 1.189 3.149 -0.693; C 2.065 2.147 0.035; C 1.971 2.308 1.541; O 1.774 0.825 -0.363; H 0.141 3.027 -0.395; H 1.262 3.005 -1.772; H 1.478 4.176 -0.460; H 3.107 2.317 -0.265; H 0.937 2.168 1.877; H 2.602 1.572 2.042; H 2.286 3.305 1.857; C -3.721 1.756 1.193; C -3.351 0.393 1.015; C -3.690 -0.345 -0.238; O -1.615 0.808 0.861; H -3.934 2.106 2.196; H -4.265 2.241 0.389; H -2.265 1.782 0.970; H -3.258 -0.228 1.901; H -4.721 -0.703 -0.159; H -3.044 -1.207 -0.404; H -3.635 0.319 -1.102"}}, "rates": {"method": "Transition-state theory for this one path, with no tunnelling or recrossing. It's capped where the step or its reverse would outrun the collisions of hard spheres 5 Å across. It's the forward rate alone, in the high-pressure limit, so a small molecule at a reactor's pressure can be far slower, and a surface far faster. The rates aren't checked against measurements, and an error of 10 kJ/mol changes one 8-fold at 300 °C. The methods share their entropies, whose error can be tenfold too, and isn't in the spread.", "200 °C": {"log10_of_the_rate_per_s": {"ωB97M-V": -13.7, "PBE0-D3(BJ)": -12.5, "r²SCAN-D4": -11.0, "ωB97M(2)": -13.6, "CCSD(T)": -13.7}, "spread_across_methods_in_powers_of_ten": 2.7, "in_ωB97M-V": {"set_by": "the saddle", "ΔH_kJ_per_mol": 255, "log10_of_the_prefactor_of_exp(−ΔH/RT)_per_s": 14.4}}, "300 °C": {"log10_of_the_rate_per_s": {"ωB97M-V": -8.7, "PBE0-D3(BJ)": -7.7, "r²SCAN-D4": -6.5, "ωB97M(2)": -8.6, "CCSD(T)": -8.7}, "spread_across_methods_in_powers_of_ten": 2.3, "in_ωB97M-V": {"set_by": "the saddle", "ΔH_kJ_per_mol": 255, "log10_of_the_prefactor_of_exp(−ΔH/RT)_per_s": 14.6}}, "400 °C": {"log10_of_the_rate_per_s": {"ωB97M-V": -5.2, "PBE0-D3(BJ)": -4.3, "r²SCAN-D4": -3.3, "ωB97M(2)": -5.1, "CCSD(T)": -5.2}, "spread_across_methods_in_powers_of_ten": 1.9, "in_ωB97M-V": {"set_by": "the saddle", "ΔH_kJ_per_mol": 256, "log10_of_the_prefactor_of_exp(−ΔH/RT)_per_s": 14.7}}}, "species": [{"species": "In(OiPr)3", "name": "triisopropoxoindium", "formula": "C9H21InO3", "spin": "singlet", "starts_relaxed": {"by the learned potential": 52, "by DFT, until clearly higher": 2}, "in_PBE0-D3(BJ)": {"bonds_to_the_centre": [{"ligand": "OiPr", "count": 3, "distances_Å": {"In–O": 1.983}, "bond_order": 0.78, "relaxed_force_constant_N_per_m": 283, "ligand's_intrinsic_charge_e": -0.42}], "angles_degrees": {"O–In–O": [120]}, "centre's_charge_e": {"intrinsic": 1.27, "Bader": 1.8}, "dipole_moment_D": 0.01, "highest_filled_level_eV": -7.49, "orbital_gap_eV": 6.14, "zero_point_energy_kJ_per_mol": 769.6, "entropy_at_298_K_J_per_mol_K": 569, "strongest_harmonic_infrared_bands_[cm⁻¹,km/mol]": [[999, 261], [1162, 266], [1194, 184], [3106, 197], [3129, 127]], "atoms_Å": "In 0.000 0.000 0.000; C 1.329 -3.043 -0.688; C 0.303 -2.447 -1.635; C 0.963 -1.694 -2.774; O -0.620 -1.630 -0.944; H 1.983 -3.749 -1.203; H 1.962 -2.252 -0.270; H 0.832 -3.567 0.130; H -0.297 -3.264 -2.058; H 1.593 -0.887 -2.380; H 1.604 -2.350 -3.367; H 0.208 -1.262 -3.433; C 1.752 2.902 0.066; C 2.370 1.647 0.652; C 2.124 1.545 2.145; O 1.921 0.489 -0.023; H 0.671 2.913 0.248; H 1.929 2.948 -1.010; H 2.170 3.802 0.522; H 3.454 1.678 0.478; H 1.047 1.540 2.352; H 2.564 0.629 2.542; H 2.557 2.395 2.679; C -3.267 0.808 -0.405; C -2.671 0.797 0.991; C -2.893 -0.534 1.685; O -1.301 1.142 0.967; H -4.345 0.635 -0.378; H -2.821 0.013 -1.013; H -3.084 1.768 -0.889; H -3.156 1.585 1.583; H -3.958 -0.756 1.788; H -2.445 -0.524 2.679; H -2.443 -1.345 1.101"}}, {"species": "In(OH)(OiPr)2", "name": "hydroxodiisopropoxoindium", "formula": "C6H15InO3", "spin": "singlet", "starts_relaxed": {"by the learned potential": 56, "by DFT, until clearly higher": 3}, "in_PBE0-D3(BJ)": {"bonds_to_the_centre": [{"ligand": "OH", "count": 1, "distances_Å": {"In–O": 1.981}, "bond_order": 0.8, "relaxed_force_constant_N_per_m": 297, "ligand's_intrinsic_charge_e": -0.47}, {"ligand": "OiPr", "count": 2, "distances_Å": {"In–O": 1.98}, "bond_order": 0.77, "relaxed_force_constant_N_per_m": 287, "ligand's_intrinsic_charge_e": -0.43}], "angles_degrees": {"O–In–O": [117, 121, 122]}, "centre's_charge_e": {"intrinsic": 1.32, "Bader": 1.81}, "dipole_moment_D": 0.65, "highest_filled_level_eV": -7.57, "orbital_gap_eV": 5.98, "zero_point_energy_kJ_per_mol": 547.5, "entropy_at_298_K_J_per_mol_K": 503, "strongest_harmonic_infrared_bands_[cm⁻¹,km/mol]": [[826, 101], [999, 158], [1161, 154], [1195, 120], [3107, 108]], "atoms_Å": "In 0.000 0.000 0.000; O 1.687 -0.818 -0.640; H 1.939 -1.586 -0.124; C 0.004 1.240 -3.158; C -0.086 2.195 -1.982; C 1.280 2.717 -1.579; O -0.754 1.602 -0.886; H -0.988 0.867 -3.421; H 0.433 1.728 -4.035; H 0.647 0.388 -2.908; H -0.714 3.047 -2.272; H 1.756 3.261 -2.397; H 1.192 3.390 -0.724; H 1.941 1.886 -1.308; C -1.877 1.103 2.587; C -2.092 -0.303 2.060; C -3.205 -0.351 1.030; O -0.892 -0.849 1.548; H -1.629 1.783 1.763; H -2.778 1.490 3.069; H -1.064 1.117 3.314; H -2.366 -0.954 2.901; H -2.971 0.311 0.187; H -3.333 -1.368 0.655; H -4.154 -0.018 1.454"}}, {"species": "propene", "name": "propene", "formula": "C3H6", "smiles": "C=CC", "spin": "singlet"}], "run_times": ["search over shapes, conformers and spins, with the learned potential OrbMol-v2, 3 runs (9 to 34 atoms): 18 to 464 s each on 4 vCPUs (AMD EPYC).", "PBE0-D3(BJ) relaxations and vibrations, in the DFT code, 2 runs (25 to 34 atoms): 241 to 396 s each on 16 vCPUs (AMD EPYC).", "single points in four functionals, with PBE0's charges and bond orders, in the DFT code, 3 runs (25 to 34 atoms): 142 to 299 s each on 16 vCPUs (AMD EPYC, Intel Xeon).", "PBE0-D3(BJ) relaxations and vibrations, in the DFT code (9 atoms): 12 s on 4 vCPUs (AMD EPYC).", "single points in four functionals, with PBE0's charges and bond orders, in the DFT code (9 atoms): 27 s on 4 vCPUs (AMD EPYC).", "PBE0 single points without and with spin–orbit coupling, in the DFT code, 2 runs (34 atoms): 30 to 37 s each on 16 vCPUs (AMD EPYC).", "CCSD(T) in a triple-zeta basis, and MP2 in a quadruple-zeta one, in the DFT code, 3 runs (25 to 34 atoms): 33 to 59 s each on one H200.", "PBE0 single points without and with spin–orbit coupling, in the DFT code (25 atoms): 20 s on 8 vCPUs (AMD EPYC).", "PBE0 single points without and with spin–orbit coupling, in the DFT code (9 atoms): 4 s on 4 vCPUs (AMD EPYC).", "CCSD(T) in a triple-zeta basis, and MP2 in a quadruple-zeta one, in the DFT code (9 atoms): 7 s on 8 vCPUs (AMD EPYC).", "search for the saddle point, with the learned potential OrbMol-v2 (34 atoms): 844 s on 4 vCPUs (AMD EPYC).", "PBE0-D3(BJ) saddle search and vibrations, in the DFT code (34 atoms): 229 s on 16 vCPUs (AMD EPYC)."]}